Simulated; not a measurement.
{"formula": "MgZn3S4", "space_group": "P-43m", "property": "point defect", "of": {"defect": "interstitial H"}, "method": {"name": "DD-RSH-CAM supercell at one k-point, with the atoms held where r²SCAN left them after a search in PBEsol, and corrected for its size", "program": "VASP 6.6.1, with our DFT code for the band gap and the permittivities, and pydefect 0.10.1 for the correction", "known_error": "Hydrogen's levels were 0.13 eV from measured ones on average in eight semiconductors, though in wide gaps it came out deep where a shallow state is also seen."}, "notes": ["Charges from +1 to −1 were calculated, in a supercell of 48 atoms whose images lie 9.5 Å apart. There, at one mean-value k-point, away from Γ, VASP relaxed ten defect structures with PBEsol, and then, with r²SCAN, the best at each charge that the defect held. A relaxation stops, often at its first step in the second functional, once it is predicted to gain under 4 meV more in the first or 8 meV in the second, and that gain is counted. One that runs out of steps may have up to 50 meV left. The size correction (after Kumagai and Oba) uses a static permittivity of 8.0.", "VASP then ran DD-RSH-CAM on four of the defect's structures and on the perfect cell, with the atoms held. Those are the states that were stable in r²SCAN or might become so, and the hybrid hasn't tested any other charge. The valence-band top is the perfect cell's highest level, moved by r²SCAN's step from its k-point to the true top, and the gap of 4.4 eV is DD-RSH-CAM's by our DFT code. DD-RSH-CAM's share of exact exchange falls from 100% at short range to 20% at long range, which is the inverse of the crystal's electronic permittivity, and is half way between at 0.4 Å.", "Only its likeliest places were calculated, so a lower one may have been missed. Only the nearest neighbours are listed, so longer bonds may be left out.", "The remaining notes are on the crystal's structure and ground state.", "The gap in r²SCAN is typically 20 to 30% too narrow, by our tests."], "values": {"host_band_gap_eV": 4.37, "stable_charges": [1, -1], "transition_levels": [{"charges": "+1/-1", "above_valence_band_eV": 2.8, "below_conduction_band_eV": 1.57}]}, "structure": {"cell": {"a": 5.458}, "sites": [["Mg", "1a", 0, 0, 0], ["Zn", "3c", 0, 0.5, 0.5], ["S", "4e", 0.2562, 0.2562, 0.2562]], "relaxed_in": "r²SCAN", "starting_structure": "a calculated one from the Materials Project"}, "ground_state": {"method": "r²SCAN", "program": "our DFT code", "energy_above_hull_meV_per_atom": 19, "magnetic_order": "none"}, "notes_on_the_results": {"notes": ["As the Fermi level rises through the gap, the defect's charge goes from +1 to −1. (+1/−1) lies 2.80 eV above the valence-band top and 1.57 eV below the conduction-band bottom. It takes more than one electron at once (negative U), and there the charge 0 lies 0.61 eV higher.", "Counting from the valence-band top, the study from r²SCAN's energies, in HSE06's gap of 3.6 eV, has (+1/−1) at 2.26 eV. That puts (+1/−1) 1.31 eV below HSE06's conduction-band bottom.", "At a charge of +1, it has 1 S at 1.36 Å, and one Zn atom has moved 0.7 Å away from it. At a charge of −1, it has 2 Zn at 1.84 to 1.89 Å and 1 Mg at 2.02 Å."]}, "run_times": {"this_property": ["Our DFT code, r²SCAN DFPT permittivity and Born charges with their ground state (8 atoms, 5×5×5 k-mesh, further k-points of its own for the field's response): 17 s on 4 vCPUs (AMD EPYC).", "Our DFT code, RPA@r²SCAN dielectric matrix at one q-point with its ground state (8 atoms, 4 k-points, 678 empty bands, 150 eV screening cutoff): 6 s on 16 vCPUs (AMD EPYC).", "Our DFT code, DD-RSH-CAM single point (8 atoms, 54 k-points): 16 s on 16 vCPUs (AMD EPYC).", "Our DFT code, DD-RSH-CAM's screened stand-in single point with band energies (8 atoms, 54 k-points, bands at 1 k-point): 13 s on 16 vCPUs (AMD EPYC).", "Our DFT code, r²SCAN single point (8 atoms, 54 k-points): 6 s on 4 vCPUs (AMD EPYC).", "Our DFT code, HSE06 single point with band energies (8 atoms, 54 k-points, bands at 1 k-point): 13 s on 16 vCPUs (AMD EPYC).", "Our DFT code, r²SCAN single point with band energies (8 atoms, 108 k-points, bands at 4 k-points): 4 s on 4 vCPUs (AMD EPYC).", "Our DFT code, r²SCAN DFPT Γ-point phonons, permittivity and Born charges with their ground state (8 atoms, 5×5×5 k-mesh, further k-points of its own for the field's response): 27 s on 16 vCPUs (Intel Xeon).", "pydefect, finite-size charge corrections, 16 runs: 2 to 3 s each on 4 vCPUs (Intel Xeon), summing to 35 s.", "Its runs, timed or not, include those on the perfect crystal, and the semilocal search for the defect's structures."]}}